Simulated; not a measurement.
{"material": "amorphous SiO₂/largely crystalline HfO₂ with an oxide layer of 50% Ce and 50% Ge", "family": "dipole layers between amorphous silica and largely crystalline hafnia", "design": {"dopant": "Ge", "codopant": "Ce", "share": 50}, "added_cations_1e14_per_cm2": {"Ce": 3.63, "Ge": 3.63}, "method": "Learned potentials made this structure. NEP89 quenched the two films, and PET-MAD relaxed them, and then, with every mass set to 25 u, melted the middle of the stack at 5000 K, held it at 3200 K for 4.5 ps, cooled it to 1400 K in 9 ps and then to 100 K, and relaxed it. r²SCAN at 500 eV (PAW, Γ point, dipole correction) then relaxed it for up to 12 steps, towards 0.12 eV/Å. Atoms tagged 0 stayed where the potentials put them, and those tagged 2 moved as one body. The undoped stacks' and crystalline oxides' values were calculated beforehand in the DFT code, with the same PAW files. A threshold shift is the vacuum step of a blank, which is the same stack with a layer of HfO₂, less this stack's.", "check_against_measurements": "This method missed its check: for six elements, differences between mean shifts were 0.32 V off, where 0.25 was allowed and predicting no change gives 0.44. That supports a large change's direction, and not its size. The other quantities are unchecked. No measured shift was compared for Ce. No measured shift was compared for Ge.", "limits": "There is no silicon channel, gate metal or fixed charge, and the layer was put at the interface by hand. The potentials have no explicit long-range electrostatics. PET-MAD's energies favour large dipoles more than r²SCAN's do, so it probably exaggerates differences between layers. The slab's free faces can set its gap. The melt's height is fixed by an assumed volume for each oxide, which the added thickness mostly repeats.", "note": "This is one small glass. Its step scatters from glass to glass by 0.6 to 1.2 V, depending on the layer, so only the mean of many is a prediction. A state's shares are as the DFT code divides it among the atoms, and another division would give other shares.", "zero_of_the_shifts": "The blank only adds HfO₂ to HfO₂, which should shift nothing, yet its vacuum step lies 0.26 ± 0.05 V from that of the stack with no layer, for an unknown cause. So the zero of these shifts is unsure by about that much, and those from the blank were mostly more negative than the measured ones.", "threshold_shift_of_all_cells_V": {"mean": -0.392, "standard_error": 0.061, "cells": 122, "mean_from_the_stack_with_no_layer": -0.126}, "r2SCAN": {"vacuum_step_hafnia_less_silica_eV": -1.179, "slab_gap_eV": 1.333, "highest_filled_state_shares": {"O": 0.92, "Si": 0.06, "Hf": 0.0, "Ce": 0.02, "Ge": 0.0}, "lowest_empty_state_shares": {"O": 0.04, "Si": 0.0, "Hf": 0.0, "Ce": 0.96, "Ge": 0.0}, "threshold_shift_V": 0.405, "largest_force_left_eV_per_angstrom": 0.116, "dopants": {"Ce": {"effective_coordination_number": 4.85, "oxygen_bond_angstrom": 2.218, "share_of_its_oxygens_on_Si": 0.29, "share_of_its_oxygens_on_Hf": 0.67}, "Ge": {"effective_coordination_number": 3.96, "oxygen_bond_angstrom": 1.758, "share_of_its_oxygens_on_Si": 0.21, "share_of_its_oxygens_on_Hf": 0.57}}, "Si_O_Si_bridges": 41, "oxygens_on_one_Si": 12, "O_O_bonds": 0}, "structure_from_the_learned_potentials": {"cell_angstrom": [10.5, 10.5, 29.0], "elements": "O O O O O O Si O O O O Si O Si O O O O O O Si Si O O O Si O O Si Si O O Si O O O Si Si O O O Si O Si O Si O O O O O Si Si Si O O Si Si O Si O Si O Si O O O Si O O O Si O O O Hf O O O Hf Hf Hf O O O Hf Hf O O O O O O O O O O O Hf O O Hf O Hf O Hf O O Hf Hf O O Hf O O Hf Hf Hf O O O O O Hf Hf Hf O O O O O O Hf O O O Hf Hf O O Hf Hf O O O O O O O Ce Ge O Ge Ce O Ce O Ge Ge O Ce O O O O O O O", "tags": "100011010110110101000100011010111101001101001011100110001101101100100010121122221211212212122221111112212112212121122112222121111212211211122212111111111111111111111111", "positions_angstrom": [[0.478, 6.545, 12.86], [0.661, 9.747, 7.996], [6.392, 0.08, 5.731], [7.056, 6.276, 7.621], [7.266, 2.828, 11.168], [6.519, 4.555, 9.526], [3.548, 4.322, 8.243], [9.723, 2.046, 14.482], [1.014, 5.761, 5.373], [3.127, 9.476, 11.595], [7.394, 10.098, 16.838], [2.032, 4.522, 5.672], [3.174, 6.721, 11.51], [6.653, 9.429, 9.748], [0.21, 8.219, 5.878], [8.829, 2.029, 9.264], [8.786, 9.761, 6.721], [3.46, 5.577, 9.268], [6.623, 9.384, 8.146], [3.448, 2.837, 8.89], [7.683, 5.137, 8.552], [3.748, 10.446, 10.387], [4.848, 4.446, 7.274], [6.923, 8.059, 5.796], [3.56, 4.6, 5.02], [10.203, 6.473, 9.352], [6.331, 7.576, 15.077], [0.083, 6.417, 7.785], [0.79, 9.072, 9.453], [8.781, 2.547, 7.746], [7.135, 7.995, 10.308], [2.234, 4.351, 12.818], [0.375, 0.401, 11.984], [5.088, 2.542, 14.34], [0.452, 0.403, 5.618], [7.479, 5.237, 16.339], [10.4, 6.648, 6.175], [6.131, 1.59, 6.299], [0.982, 5.81, 10.162], [8.208, 8.062, 12.66], [1.228, 3.154, 5.223], [0.826, 5.079, 12.661], [7.602, 1.926, 6.858], [0.953, 1.858, 6.184], [2.112, 8.063, 9.471], [5.069, 4.354, 5.667], [10.063, 8.042, 9.758], [5.123, 9.671, 10.114], [9.262, 3.915, 18.131], [2.431, 1.623, 6.794], [10.278, 2.245, 7.238], [9.286, 2.813, 13.169], [8.153, 1.612, 10.651], [3.51, 1.493, 7.986], [5.62, 2.829, 5.347], [5.017, 1.381, 7.452], [7.024, 7.359, 11.814], [6.445, 4.287, 11.158], [8.871, 6.285, 5.688], [2.458, 6.568, 10.082], [9.35, 1.497, 11.885], [7.275, 6.494, 6.03], [3.964, 1.363, 11.105], [9.272, 8.802, 13.65], [2.263, 4.556, 7.284], [8.531, 4.134, 7.614], [7.512, 0.151, 10.437], [10.399, 9.663, 6.551], [6.222, 5.468, 5.275], [3.064, 0.186, 8.795], [10.406, 9.625, 12.838], [7.186, 9.444, 6.61], [2.41, 9.222, 18.452], [3.992, 10.157, 23.967], [3.538, 7.983, 14.1], [9.26, 7.888, 19.746], [9.228, 2.51, 21.966], [7.488, 7.717, 23.922], [7.494, 10.16, 23.97], [5.74, 3.758, 23.55], [7.705, 5.336, 18.325], [7.491, 1.1, 22.445], [3.405, 3.982, 19.292], [7.476, 1.349, 20.334], [3.99, 2.464, 23.917], [0.462, 10.463, 18.576], [3.994, 6.344, 22.444], [9.241, 10.48, 22.156], [4.134, 7.615, 16.98], [3.989, 4.908, 23.975], [7.116, 7.437, 18.046], [2.234, 2.504, 21.965], [0.495, 4.904, 23.98], [9.236, 7.758, 21.964], [5.743, 10.481, 22.153], [4.275, 10.339, 16.379], [7.436, 3.832, 19.748], [5.769, 1.358, 18.214], [2.203, 2.528, 19.89], [7.649, 6.444, 20.312], [7.887, 3.536, 13.483], [5.744, 9.009, 23.542], [5.737, 2.508, 21.962], [3.932, 5.268, 17.641], [7.49, 4.909, 23.979], [9.132, 2.618, 19.749], [2.092, 1.414, 18.197], [0.485, 2.462, 23.92], [9.238, 3.759, 23.554], [4.98, 1.726, 16.231], [5.743, 5.228, 22.16], [3.912, 1.494, 20.366], [7.491, 6.348, 22.45], [3.978, 7.008, 20.276], [8.55, 9.956, 14.604], [2.245, 9.006, 23.542], [0.495, 6.342, 22.447], [7.183, 10.499, 18.784], [2.16, 6.249, 18.268], [2.25, 7.753, 21.958], [7.484, 2.466, 23.922], [3.998, 7.715, 23.915], [9.243, 5.232, 22.167], [2.094, 7.645, 19.818], [3.991, 1.095, 22.442], [0.461, 5.047, 18.471], [0.47, 6.455, 20.272], [9.542, 9.09, 18.044], [9.002, 1.13, 18.315], [0.5, 7.712, 23.914], [0.311, 0.924, 16.56], [2.243, 5.226, 22.157], [9.242, 9.011, 23.547], [0.406, 1.215, 20.224], [4.827, 3.516, 17.12], [0.493, 10.153, 23.973], [8.726, 0.994, 15.938], [5.934, 7.535, 19.782], [7.089, 2.163, 15.901], [2.239, 10.478, 22.154], [0.49, 1.094, 22.447], [2.241, 3.758, 23.55], [0.501, 8.998, 20.054], [5.744, 7.757, 21.958], [8.826, 5.7, 9.594], [2.925, 2.048, 15.483], [4.407, 5.558, 15.578], [5.587, 7.876, 12.366], [0.668, 10.326, 10.486], [6.437, 4.216, 14.85], [1.627, 2.15, 16.598], [1.467, 1.391, 12.54], [4.65, 7.286, 15.274], [8.134, 8.032, 16.269], [5.254, 9.298, 18.913], [5.489, 2.91, 19.662], [5.582, 5.596, 18.717], [4.001, 9.269, 17.664], [3.855, 8.067, 12.373], [9.476, 6.45, 18.195], [3.439, 2.593, 12.772], [0.507, 3.737, 19.966], [7.056, 5.712, 11.812], [1.433, 3.851, 17.09], [5.079, 4.007, 11.937], [7.554, 9.013, 20.097], [9.654, 7.752, 14.83], [10.232, 3.909, 12.472]]}, "structure_after_r2SCAN": {"cell_angstrom": [10.5, 10.5, 29.0], "elements": "O O O O O O Si O O O O Si O Si O O O O O O Si Si O O O Si O O Si Si O O Si O O O Si Si O O O Si O Si O Si O O O O O Si Si Si O O Si Si O Si O Si O Si O O O Si O O O Si O O O Hf O O O Hf Hf Hf O O O Hf Hf O O O O O O O O O O O Hf O O Hf O Hf O Hf O O Hf Hf O O Hf O O Hf Hf Hf O O O O O Hf Hf Hf O O O O O O Hf O O O Hf Hf O O Hf Hf O O O O O O O Ce Ge O Ge Ce O Ce O Ge Ge O Ce O O O O O O O", "tags": "100011010110110101000100011010111101001101001011100110001101101100100010121122221211212212122221111112212112212121122112222121111212211211122212111111111111111111111111", "positions_angstrom": [[0.259, 6.49, 12.772], [0.661, 9.747, 7.996], [6.392, 0.08, 5.731], [7.056, 6.276, 7.621], [7.1, 2.689, 11.044], [6.503, 4.536, 9.51], [3.548, 4.322, 8.243], [9.597, 1.998, 14.493], [1.014, 5.761, 5.373], [3.084, 9.465, 11.564], [7.026, 9.787, 16.465], [2.032, 4.522, 5.672], [3.086, 6.689, 11.483], [6.626, 9.364, 9.74], [0.21, 8.219, 5.878], [8.823, 1.996, 9.254], [8.786, 9.761, 6.721], [3.464, 5.572, 9.262], [6.623, 9.384, 8.146], [3.448, 2.837, 8.89], [7.683, 5.137, 8.552], [3.729, 10.429, 10.365], [4.848, 4.446, 7.274], [6.923, 8.059, 5.796], [3.56, 4.6, 5.02], [10.181, 6.458, 9.344], [6.017, 7.058, 14.806], [0.083, 6.417, 7.785], [0.761, 9.043, 9.433], [8.781, 2.547, 7.746], [7.075, 7.907, 10.256], [2.137, 4.376, 12.698], [0.252, 0.325, 11.933], [4.843, 2.208, 14.131], [0.452, 0.403, 5.618], [7.165, 4.926, 16.066], [10.4, 6.648, 6.175], [6.131, 1.59, 6.299], [0.957, 5.765, 10.128], [8.126, 7.889, 12.628], [1.228, 3.154, 5.223], [0.706, 5.05, 12.58], [7.602, 1.926, 6.858], [0.953, 1.858, 6.184], [2.08, 8.036, 9.438], [5.069, 4.354, 5.667], [10.033, 8.024, 9.748], [5.112, 9.671, 10.115], [8.878, 3.552, 17.854], [2.431, 1.623, 6.794], [10.278, 2.245, 7.238], [9.227, 2.72, 13.135], [8.089, 1.536, 10.598], [3.51, 1.493, 7.986], [5.62, 2.829, 5.347], [5.017, 1.381, 7.452], [6.928, 7.267, 11.756], [6.394, 4.209, 11.138], [8.871, 6.285, 5.688], [2.419, 6.538, 10.045], [9.27, 1.427, 11.849], [7.275, 6.494, 6.03], [3.885, 1.35, 11.077], [9.166, 8.724, 13.554], [2.263, 4.556, 7.284], [8.531, 4.134, 7.614], [7.542, 0.042, 10.414], [10.399, 9.663, 6.551], [6.222, 5.468, 5.275], [3.064, 0.186, 8.795], [10.323, 9.511, 12.736], [7.186, 9.444, 6.61], [2.054, 8.809, 18.194], [3.608, 9.664, 23.671], [3.346, 7.819, 14.002], [8.842, 7.457, 19.504], [8.844, 2.017, 21.669], [7.104, 7.224, 23.625], [7.11, 9.666, 23.673], [5.355, 3.265, 23.253], [7.343, 4.953, 18.049], [7.107, 0.606, 22.148], [3.045, 3.573, 19.091], [7.161, 0.865, 20.034], [3.606, 1.971, 23.62], [0.123, 10.032, 18.305], [3.61, 5.851, 22.147], [8.857, 9.987, 21.859], [3.837, 7.255, 16.789], [3.604, 4.414, 23.679], [6.773, 7.091, 17.781], [1.85, 2.011, 21.668], [0.11, 4.411, 23.683], [8.852, 7.265, 21.668], [5.359, 9.988, 21.856], [3.9, 10.018, 16.156], [7.056, 3.395, 19.449], [5.536, 0.931, 17.924], [1.831, 2.103, 19.602], [7.271, 5.993, 20.014], [7.786, 3.39, 13.299], [5.36, 8.516, 23.245], [5.353, 2.014, 21.665], [3.565, 4.846, 17.447], [7.105, 4.416, 23.683], [8.749, 2.216, 19.463], [1.744, 0.988, 17.915], [0.1, 1.969, 23.624], [8.854, 3.266, 23.258], [4.734, 1.362, 16.012], [5.359, 4.735, 21.863], [3.529, 1.035, 20.061], [7.107, 5.854, 22.153], [3.596, 6.553, 19.953], [8.304, 9.904, 14.288], [1.861, 8.513, 23.246], [0.111, 5.848, 22.15], [6.952, 10.008, 18.487], [1.777, 5.825, 17.956], [1.866, 7.26, 21.661], [7.1, 1.972, 23.626], [3.614, 7.222, 23.619], [8.858, 4.738, 21.871], [1.714, 7.185, 19.519], [3.607, 0.602, 22.146], [0.078, 4.632, 18.186], [0.104, 5.981, 19.988], [8.92, 8.857, 17.954], [8.663, 0.842, 17.952], [0.116, 7.219, 23.617], [0.023, 0.411, 16.267], [1.859, 4.733, 21.86], [8.858, 8.517, 23.251], [0.041, 0.746, 19.926], [4.429, 3.069, 16.971], [0.108, 9.66, 23.676], [8.408, 0.78, 15.746], [5.546, 7.131, 19.499], [6.791, 1.956, 15.655], [1.855, 9.985, 21.857], [0.106, 0.601, 22.15], [1.856, 3.264, 23.253], [0.129, 8.519, 19.716], [5.36, 7.263, 21.661], [8.813, 5.683, 9.604], [2.635, 1.725, 15.218], [4.046, 5.152, 15.374], [5.501, 7.852, 12.267], [0.625, 10.314, 10.442], [6.164, 3.964, 14.518], [1.287, 1.702, 16.296], [1.303, 1.332, 12.526], [4.332, 6.882, 15.108], [7.773, 7.698, 15.994], [4.915, 8.921, 18.661], [5.13, 2.425, 19.385], [5.244, 5.202, 18.431], [3.65, 8.926, 17.427], [3.778, 8.031, 12.317], [9.122, 6.098, 17.906], [3.211, 2.495, 12.746], [0.123, 3.284, 19.664], [6.994, 5.635, 11.779], [1.042, 3.38, 16.846], [5.097, 3.963, 12.056], [7.135, 8.559, 19.902], [9.546, 7.786, 14.827], [10.164, 3.822, 12.442]]}, "run_times": ["melt and quench of 2 cells with the learned potential PET-MAD, 64 runs (168 atoms): 2,917 to 5,629 s each on 4 vCPUs (AMD EPYC, Intel Xeon).", "r²SCAN relaxation, 128 runs (168 atoms): 474 to 12,619 s each on 16 vCPUs (AMD EPYC, Intel Xeon).", "HSE06 single point, 4 runs (168 atoms): 518 to 1,249 s each on 16 vCPUs (AMD EPYC, Intel Xeon)."]}